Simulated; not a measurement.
{"formula": "TiNi", "space_group": "P-3", "property": "electric field gradients and quadrupole couplings", "method": {"name": "r²SCAN", "program": "our DFT code", "known_error": "In our tests on 74 crystals, none a known magnet or with a U, 83 quadrupole couplings lay typically 10% from the measured ones, but small ones can be far off, and in four salts with nearly degenerate d orbitals Fe's Mössbauer splittings were mostly 1.6 to 3 times too large."}, "notes": ["The gradients are for atoms at rest. Vzz is the tensor's principal value of largest size. A coupling is the size of eQVzz/h, for the isotope's tabulated quadrupole moment Q (Stone, IAEA, INDC(NDS)-0833, 2021). A site's number counts its element's sites in the structure's order.", "The gradients are those of the magnetic state, whose order, uneven filling of the orbitals or slight distortion can give a site a gradient or an asymmetry that the structure's symmetry forbids. Where it makes a site's atoms differ, the largest is given. An NQR line leaves out the hyperfine field of that order, which would split it.", "The remaining notes are on the crystal's structure and ground state.", "A real form can lie above another if it is made at high pressure or temperature. DFT can also misrank two forms, as r²SCAN puts rutile above anatase, and hcp Co above bcc."], "caution": "Some of these results are doubtful; see the notes after them.", "values": {"sites": {"Ti1": {"Vzz_1e21_V_per_m2": 2.54, "asymmetry": 0.0, "Vzz_axis": "along c (towards a neighbouring Ni)", "isotope": "49Ti", "quadrupole_coupling_size_MHz": 15.2, "highest_NQR_line_MHz": 3.25}, "Ti2": {"Vzz_1e21_V_per_m2": 1.58, "asymmetry": 0.0, "Vzz_axis": "along c (towards a neighbouring Ni)", "isotope": "49Ti", "quadrupole_coupling_size_MHz": 9.45, "highest_NQR_line_MHz": 2.03}, "Ti3": {"Vzz_1e21_V_per_m2": -1.1, "asymmetry": 0.91, "Vzz_axis": "at 77° to its shortest bond (to Ni)", "isotope": "49Ti", "quadrupole_coupling_size_MHz": 6.58, "highest_NQR_line_MHz": 1.28}, "Ni1": {"Vzz_1e21_V_per_m2": -0.75, "asymmetry": 0.0, "isotope": "61Ni", "quadrupole_coupling_size_MHz": 2.95, "highest_NQR_line_MHz": 1.47}, "Ni2": {"Vzz_1e21_V_per_m2": 0.91, "asymmetry": 0.0, "isotope": "61Ni", "quadrupole_coupling_size_MHz": 3.58, "highest_NQR_line_MHz": 1.79}, "Ni3": {"Vzz_1e21_V_per_m2": 2.25, "asymmetry": 0.59, "isotope": "61Ni", "quadrupole_coupling_size_MHz": 8.79, "highest_NQR_line_MHz": 4.64}}}, "structure": {"cell": {"a": 7.222, "c": 5.313}, "sites": [["Ti", "1a", 0, 0, 0], ["Ti", "2d", "1/3", "2/3", 0.0513], ["Ti", "6g", 0.0145, 0.3464, 0.3489], ["Ni", "1b", 0, 0, 0.5], ["Ni", "2d", "1/3", "2/3", 0.5994], ["Ni", "6g", 0.0299, 0.3399, 0.8638]], "relaxed_in": "r²SCAN", "starting_structure": "a measured one from the Crystallography Open Database"}, "ground_state": {"method": "r²SCAN", "program": "our DFT code", "energy_above_hull_meV_per_atom": 34, "magnetic_order": "antiferromagnetic", "kind_of_order_is_decided_in_this_method": false}, "notes_on_the_results": {"notes": ["The gradient at Ni1, Ni2 and Ni3 is less sure than the known error says. In our repeats of gradients over 0.3 × 10²¹ V/m² that passed our other checks, our DFT code's and VASP's sizes differed by over a quarter at 17 of 48 sites of Ni and 12 of 44 of Ir, against 4% of all others.", "At Ni1, Ni2 and Ni3, a coarser mesh of k-points may change the gradient by up to a quarter, or by 0.04 × 10²¹ V/m² where it is small.", "Where the asymmetry is near 1, Vzz's sign and axis say little.", "The remaining notes are on the crystal's structure and ground state.", "The crystal lies 34 meV per atom above another structure of this formula, one from the Materials Project in space group P2_1/m.", "The magnetic order is undecided, since the lowest states are too close to rank with confidence. DFT often gives a metal weak moments that the real one lacks, so this one's may not be real."]}, "run_times": {"this_property": ["Our DFT code, r²SCAN single point with electric field gradients, 2 runs (36 atoms, spin-polarised): 83 s (150 k-points) and 99 s (192 k-points) on 16 vCPUs (AMD EPYC)."]}}